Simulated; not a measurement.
{"formula": "MnPd2Cu5", "space_group": "Pbam", "property": "magnetic ground state among collinear orders", "method": {"name": "r²SCAN", "program": "dft", "known_error": "On metals of V to Ni other than oxides and halides in our tests, it told rightly whether a magnet has a net moment or is an antiferromagnet in 82 of 96, made strong magnets' net moments 14% too large on average, and gave moments to 13 of 22 that have no magnetic order. Its competing phases and elements may have used any of our builds. Put on one zero, their energies agreed within 0.13 meV per atom in nine of ten, but about one magnetic run in fifty ended in another state."}, "notes": ["The moments are spins alone, and a site's is that within a sphere whose radius is about 0.4 of its atom's shortest bond.", "A label such as Cu1 counts that element's sites, in the structure's order.", "Plain r²SCAN's moments in the antiferromagnetic metals that we tested were about right where the measured ones are large, but 1 to 2 μB too high where those are about 2 μB or less. Plain r²SCAN also gives moments, small or large, to many metals that have no magnetic order."], "caution": "Some of these results are doubtful; see the notes after them.", "values": {"magnetic_order": "antiferromagnetic", "kind_of_order_is_decided_in_this_method": true, "net_moment_μB_per_formula_unit": 0.0, "site_moments_μB": {"Mn": [4.03, -4.03], "Pd": [0.1, -0.1], "Cu1": [0.06, -0.06], "Cu2": [0.04, -0.04], "Cu3": [0.04, -0.04]}, "list_of_orders": [{"order": "the ground state's order (spins opposed in none of the Mn–Mn pairs at 3.70 Å, none at 5.26 Å and all at 5.88 Å)", "energy_meV_per_magnetic_atom": -32}, {"order": "spins opposed in none of the Mn–Mn pairs at 3.70 Å, none at 5.26 Å and half at 5.88 Å", "energy_meV_per_magnetic_atom": -18.5}, {"order": "spins opposed in none of the Mn–Mn pairs at 3.70 Å, all at 5.26 Å and half at 5.88 Å", "energy_meV_per_magnetic_atom": -17.6}, {"order": "spins opposed in half of the Mn–Mn pairs at 3.70 Å, none at 5.26 Å and none at 5.88 Å", "energy_meV_per_magnetic_atom": -3.3}, {"order": "parallel spins", "energy_meV_per_magnetic_atom": 0}, {"order": "spins opposed in all of the Mn–Mn pairs at 3.70 Å, all at 5.26 Å and half at 5.88 Å", "energy_meV_per_magnetic_atom": 5.7}]}, "structure": {"cell": {"a": 5.261, "b": 10.508, "c": 3.703}, "sites": [["Mn", "2a", 0, 0, 0], ["Pd", "4h", 0.2482, 0.375, 0.5], ["Cu", "2c", 0, 0.5, 0], ["Cu", "4g", 0.0016, 0.7485, 0], ["Cu", "4h", 0.2455, 0.6281, 0.5]], "relaxed_in": "r²SCAN", "starting_structure": "a calculated one from the Alexandria database"}, "ground_state": {"method": "r²SCAN", "program": "dft", "energy_above_hull_meV_per_atom": 21}, "notes_on_the_results": {"notes": ["By their coarse meshes of k-points, the list's energies can be several meV off.", "Spins are parallel out to 5.26 Å, and opposed in all of the Mn–Mn pairs at 5.88 Å and in none at 6.43 Å. The spins form alternating (010) layers, 5.3 Å apart.", "This is the lowest state found from nine collinear starts. The list's distances and energies, per Mn, are from rougher runs with fewer k-points, on the structure relaxed from parallel spins. With the full k-points, and relaxed only where that promised a gain, this state lies 37 meV per Mn below parallel spins. Relaxing this order promised next to no gain, so its structure is the one to which the parallel start relaxed. The list leaves out further states, from +21 up."]}}